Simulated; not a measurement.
{"material": "amorphous SiO₂/largely crystalline HfO₂ with an oxide layer of 75% Dy and 25% Al", "family": "dipole layers between amorphous silica and largely crystalline hafnia", "design": {"dopant": "Dy", "codopant": "Al", "share": 25}, "added_cations_1e14_per_cm2": {"Al": 1.81, "Dy": 5.44}, "method": "Learned potentials made this structure. NEP89 quenched the two films, and PET-MAD relaxed them, and then, with every mass set to 25 u, melted the middle of the stack at 5000 K, held it at 3200 K for 4.5 ps, cooled it to 1400 K in 9 ps and then to 100 K, and relaxed it. r²SCAN in our DFT code at 500 eV (PAW, Γ point, dipole correction) then relaxed it for up to 12 steps, towards 0.12 eV/Å. Atoms tagged 0 stayed where the potentials put them, and those tagged 2 moved as one body. The undoped stacks' and crystalline oxides' values were calculated beforehand in our DFT code, with the same PAW files. A threshold shift is the vacuum step of a blank, which is the same stack with a layer of HfO₂, less this stack's. The learned potential is poor for open 4f shells, so it melted Y in place of Dy, and only the DFT relaxation tells the two apart. There Dy is trivalent, with its 4f electrons held in the core, so their levels are left out of the gap.", "check_against_measurements": "This method missed its check: for six elements, differences between mean shifts were 0.32 V off, where 0.25 was allowed and predicting no change gives 0.44. That supports a large change's direction, and not its size. The other quantities are unchecked. Measured with Al alone, in other stacks: +40 mV for each 10¹⁴/cm² (Suarez-Segovia et al., IEEE Electron Device Letters), and +0.12 V for 0.56 nm of its oxide (Zheng et al., IEEE Transactions on Electron Devices, 2022). Measured with Dy alone, in other stacks: about −0.25 V from a 1 nm cap, of which an unknown share reached the interface (Van Elshocht et al., Journal of Vacuum Science and Technology B 27, 209, 2009).", "limits": "There is no silicon channel, gate metal or fixed charge, and the layer was put at the interface by hand. The potentials have no explicit long-range electrostatics. PET-MAD's energies favour large dipoles more than r²SCAN's do, so it probably exaggerates differences between layers. The slab's free faces can set its gap. The melt's height is fixed by an assumed volume for each oxide, which the added thickness mostly repeats.", "note": "This is one small glass. Its step scatters from glass to glass by 0.6 to 1.2 V, depending on the layer, so only the mean of many is a prediction. A state's shares are as our DFT code divides it among the atoms, and another division would give other shares.", "caution": "Some of these results are doubtful; see the notes after them.", "zero_of_the_shifts": "The blank only adds HfO₂ to HfO₂, which should shift nothing, yet its vacuum step lies 0.26 ± 0.05 V from that of the stack with no layer, for an unknown cause. So the zero of these shifts is unsure by about that much, and those from the blank were mostly more negative than the measured ones.", "threshold_shift_of_all_cells_V": {"mean": -0.287, "standard_error": 0.082, "cells": 128, "mean_from_the_stack_with_no_layer": -0.023}, "r2SCAN": {"vacuum_step_hafnia_less_silica_eV": -1.527, "slab_gap_eV": 4.038, "highest_filled_state_shares": {"O": 0.95, "Si": 0.04, "Hf": 0.0, "Dy": 0.01, "Al": 0.0}, "lowest_empty_state_shares": {"O": 0.4, "Si": 0.0, "Hf": 0.6, "Dy": 0.0, "Al": 0.0}, "threshold_shift_V": -0.15, "largest_force_left_eV_per_angstrom": 0.113, "dopants": {"Al": {"effective_coordination_number": 4.97, "oxygen_bond_angstrom": 1.863, "share_of_its_oxygens_on_Si": 0.09, "share_of_its_oxygens_on_Hf": 0.82}, "Dy": {"effective_coordination_number": 4.89, "oxygen_bond_angstrom": 2.228, "share_of_its_oxygens_on_Si": 0.68, "share_of_its_oxygens_on_Hf": 0.36}}, "Si_O_Si_bridges": 41, "oxygens_on_one_Si": 14, "O_O_bonds": 0}, "structure_from_the_learned_potentials": {"cell_angstrom": [10.5, 10.5, 29.0], "elements": "O O O O Si O O Si Si Si O O Si O O O O Si Si O O O O O Si Si O Si O O O O O Si Si Si O Si Si Si Si O O O O O O Si O O O O O O O O O O Si Si Si O O Si O O Si O O O Si O O O Hf O O Hf O O O Hf O O Hf O Hf Hf O O O O Hf Hf Hf O O O Hf Hf O O O O O O O Hf Hf Hf Hf O O Hf Hf O O O O Hf O O Hf Hf O Hf O Hf O O O Hf O O O O O O Hf O O O O O O O O Dy Al O O O Dy Dy O Al O Dy O Dy O O O Dy", "tags": "01001011111001110110111010011010100000000111001001101010000100000110111021211212122221222112111221122222221111111222111112112112121212122222121111111111111111111111", "positions_angstrom": [[6.782, 2.084, 7.465], [9.191, 5.925, 10.29], [2.41, 1.189, 8.262], [6.141, 0.869, 5.225], [4.032, 7.948, 13.134], [6.708, 7.78, 6.494], [7.886, 8.901, 12.575], [10.373, 2.045, 10.872], [9.506, 4.55, 9.416], [9.497, 8.486, 12.388], [8.042, 3.919, 9.415], [4.824, 8.987, 5.346], [7.979, 6.825, 6.912], [5.437, 2.778, 11.792], [4.97, 5.693, 10.055], [8.306, 4.299, 12.567], [10.348, 5.186, 8.147], [2.384, 0.535, 9.752], [8.684, 7.411, 9.846], [9.706, 1.882, 7.868], [1.311, 1.291, 10.761], [9.672, 7.107, 13.189], [7.16, 7.464, 10.477], [5.014, 4.557, 7.662], [5.133, 2.728, 13.424], [10.426, 5.354, 6.532], [1.465, 5.712, 6.08], [9.476, 3.518, 13.335], [2.081, 9.479, 9.357], [2.702, 5.34, 8.358], [0.003, 3.519, 10.225], [10.083, 3.88, 5.975], [10.047, 2.174, 12.476], [9.359, 0.531, 8.702], [7.016, 2.098, 5.852], [4.957, 0.007, 5.954], [5.346, 5.989, 5.404], [6.513, 0.741, 8.322], [1.21, 9.049, 7.986], [5.143, 7.518, 6.013], [9.977, 2.309, 6.321], [9.602, 8.419, 10.708], [2.415, 0.177, 13.912], [0.396, 4.267, 13.583], [9.336, 6.486, 6.036], [7.905, 10.429, 8.341], [3.724, 0.889, 10.598], [2.366, 6.455, 7.231], [0.948, 1.643, 5.986], [0.139, 9.583, 12.824], [6.042, 1.33, 9.744], [7.331, 5.355, 7.101], [4.479, 8.71, 14.523], [8.602, 1.874, 5.512], [4.03, 3.324, 9.632], [1.222, 7.476, 7.776], [6.362, 3.542, 5.452], [3.753, 7.246, 6.877], [2.174, 0.802, 6.666], [6.723, 7.884, 12.037], [5.979, 4.816, 6.382], [10.334, 9.829, 8.261], [5.356, 10.391, 7.551], [4.13, 4.898, 8.979], [1.809, 9.721, 6.638], [5.209, 8.413, 12.072], [4.78, 2.116, 10.394], [3.577, 0.885, 5.846], [9.32, 1.014, 10.231], [6.74, 6.443, 12.772], [1.593, 9.274, 13.587], [8.545, 7.534, 8.232], [7.56, 5.639, 21.948], [9.142, 1.128, 16.539], [2.308, 6.758, 22.245], [2.226, 5.531, 16.082], [2.331, 1.791, 20.134], [9.31, 1.506, 22.246], [4.181, 1.824, 18.184], [7.558, 8.165, 21.756], [8.781, 3.12, 14.759], [4.058, 4.174, 23.345], [4.05, 2.918, 21.762], [5.809, 8.131, 23.708], [2.308, 1.509, 22.246], [9.232, 1.673, 20.051], [5.81, 6.757, 22.24], [4.058, 9.424, 23.343], [2.311, 5.324, 23.775], [9.617, 9.189, 18.956], [0.546, 6.53, 18.162], [0.555, 8.164, 21.759], [7.706, 8.155, 19.612], [2.622, 0.484, 18.447], [4.08, 3.199, 19.578], [5.812, 5.323, 23.768], [0.557, 2.915, 21.764], [2.856, 10.339, 16.655], [4.216, 10.456, 15.273], [5.81, 1.507, 22.245], [9.309, 2.879, 23.716], [2.306, 8.131, 23.714], [5.809, 0.071, 23.771], [2.31, 0.073, 23.772], [4.058, 0.392, 21.952], [7.558, 2.915, 21.76], [5.794, 1.792, 20.131], [9.245, 5.408, 17.861], [7.442, 3.234, 19.624], [0.48, 2.999, 19.554], [3.948, 8.219, 19.651], [2.156, 4.174, 19.348], [4.486, 9.99, 19.039], [0.558, 9.42, 23.343], [7.559, 9.419, 23.341], [9.31, 0.07, 23.773], [3.626, 3.268, 13.676], [2.356, 6.86, 20.093], [5.826, 7.281, 19.988], [8.927, 0.499, 18.439], [9.304, 6.973, 20.189], [7.56, 0.39, 21.954], [2.495, 5.698, 18.014], [5.87, 5.751, 18.01], [9.308, 8.128, 23.711], [0.559, 7.921, 19.633], [7.456, 4.326, 17.737], [7.56, 4.173, 23.341], [5.746, 0.401, 16.587], [9.308, 5.322, 23.77], [1.353, 2.258, 15.536], [0.56, 4.172, 23.347], [4.193, 4.487, 17.783], [5.808, 2.882, 23.713], [9.271, 4.233, 19.73], [0.56, 0.388, 21.953], [0.561, 5.637, 21.954], [2.308, 2.882, 23.718], [9.311, 6.756, 22.241], [4.05, 8.167, 21.758], [0.616, 1.323, 18.207], [4.058, 5.641, 21.953], [5.801, 4.42, 19.751], [10.427, 3.693, 17.593], [7.672, 6.874, 18.108], [6.036, 3.731, 14.356], [5.937, 5.879, 16.017], [0.584, 6.301, 14.683], [0.08, 2.206, 16.619], [7.175, 9.95, 18.889], [2.054, 9.278, 19.373], [4.06, 7.036, 18.032], [7.592, 5.475, 14.512], [7.148, 2.049, 15.87], [5.386, 1.294, 14.119], [5.751, 0.673, 18.467], [9.296, 5.83, 15.913], [6.887, 4.989, 10.92], [3.856, 6.392, 13.479], [4.116, 5.078, 15.071], [7.256, 1.822, 18.134], [1.326, 8.301, 14.818], [2.623, 8.524, 12.542], [1.698, 2.255, 13.571]]}, "structure_after_r2SCAN": {"cell_angstrom": [10.5, 10.5, 29.0], "elements": "O O O O Si O O Si Si Si O O Si O O O O Si Si O O O O O Si Si O Si O O O O O Si Si Si O Si Si Si Si O O O O O O Si O O O O O O O O O O Si Si Si O O Si O O Si O O O Si O O O Hf O O Hf O O O Hf O O Hf O Hf Hf O O O O Hf Hf Hf O O O Hf Hf O O O O O O O Hf Hf Hf Hf O O Hf Hf O O O O Hf O O Hf Hf O Hf O Hf O O O Hf O O O O O O Hf O O O O O O O O Dy Al O O O Dy Dy O Al O Dy O Dy O O O Dy", "tags": "01001011111001110110111010011010100000000111001001101010000100000110111021211212122221222112111221122222221111111222111112112112121212122222121111111111111111111111", "positions_angstrom": [[6.782, 2.084, 7.465], [9.285, 5.994, 10.308], [2.41, 1.189, 8.262], [6.141, 0.869, 5.225], [3.962, 7.865, 12.957], [6.708, 7.78, 6.494], [7.829, 9.04, 12.46], [10.345, 2.072, 10.837], [9.516, 4.611, 9.434], [9.449, 8.642, 12.246], [8.031, 4.027, 9.451], [4.824, 8.987, 5.346], [7.979, 6.825, 6.912], [5.409, 2.838, 11.721], [4.959, 5.684, 10.064], [8.196, 4.288, 12.646], [10.348, 5.186, 8.147], [2.369, 0.54, 9.749], [8.695, 7.43, 9.83], [9.706, 1.882, 7.868], [1.285, 1.317, 10.736], [9.648, 7.248, 12.975], [7.172, 7.439, 10.459], [5.014, 4.557, 7.662], [5.052, 2.692, 13.321], [10.426, 5.354, 6.532], [1.465, 5.712, 6.08], [9.46, 3.582, 13.311], [2.076, 9.481, 9.361], [2.702, 5.34, 8.358], [-0.007, 3.544, 10.208], [10.083, 3.88, 5.975], [9.99, 2.232, 12.432], [9.359, 0.531, 8.702], [7.016, 2.098, 5.852], [4.957, 0.007, 5.954], [5.346, 5.989, 5.404], [6.513, 0.741, 8.322], [1.21, 9.049, 7.986], [5.143, 7.518, 6.013], [9.977, 2.309, 6.321], [9.548, 8.56, 10.585], [2.417, 0.177, 13.685], [0.359, 4.356, 13.481], [9.336, 6.486, 6.036], [7.905, 10.429, 8.341], [3.704, 0.907, 10.6], [2.366, 6.455, 7.231], [0.948, 1.643, 5.986], [0.109, 9.726, 12.666], [6.026, 1.332, 9.737], [7.331, 5.355, 7.101], [4.38, 8.597, 14.372], [8.602, 1.874, 5.512], [4.0, 3.318, 9.587], [1.222, 7.476, 7.776], [6.362, 3.542, 5.452], [3.753, 7.246, 6.877], [2.174, 0.802, 6.666], [6.701, 7.947, 11.982], [5.979, 4.816, 6.382], [10.334, 9.829, 8.261], [5.356, 10.391, 7.551], [4.13, 4.898, 8.979], [1.809, 9.721, 6.638], [5.161, 8.403, 11.941], [4.756, 2.126, 10.35], [3.577, 0.885, 5.846], [9.288, 1.035, 10.226], [6.747, 6.541, 12.775], [1.539, 9.293, 13.411], [8.545, 7.534, 8.232], [7.284, 5.794, 21.605], [8.915, 1.034, 16.212], [2.032, 6.913, 21.902], [2.025, 5.621, 15.837], [2.085, 1.932, 19.782], [9.034, 1.662, 21.903], [3.906, 1.983, 17.787], [7.282, 8.32, 21.413], [8.921, 3.088, 14.79], [3.782, 4.329, 23.002], [3.774, 3.073, 21.419], [5.533, 8.286, 23.365], [2.032, 1.664, 21.903], [8.943, 1.842, 19.742], [5.534, 6.912, 21.897], [3.782, 9.578, 23.0], [2.035, 5.479, 23.432], [9.322, 9.338, 18.696], [0.316, 6.731, 17.823], [0.279, 8.32, 21.416], [7.438, 8.343, 19.285], [2.306, 0.662, 18.03], [3.798, 3.328, 19.23], [5.536, 5.478, 23.425], [0.281, 3.07, 21.42], [2.705, 10.293, 16.371], [4.099, 10.366, 15.047], [5.534, 1.662, 21.902], [9.033, 3.034, 23.373], [2.03, 8.286, 23.371], [5.533, 0.226, 23.428], [2.034, 0.228, 23.429], [3.782, 0.547, 21.609], [7.282, 3.07, 21.417], [5.528, 1.941, 19.766], [8.989, 5.628, 17.73], [7.188, 3.383, 19.294], [0.209, 3.115, 19.207], [3.663, 8.424, 19.319], [1.872, 4.325, 19.035], [4.194, 10.199, 18.778], [0.282, 9.575, 23.0], [7.283, 9.574, 22.998], [9.034, 0.225, 23.43], [3.55, 3.214, 13.594], [2.084, 7.033, 19.767], [5.553, 7.431, 19.654], [8.698, 0.639, 18.143], [9.035, 7.075, 19.805], [7.284, 0.545, 21.611], [2.244, 5.871, 17.758], [5.604, 5.942, 17.823], [9.032, 8.283, 23.368], [0.301, 8.102, 19.302], [7.214, 4.576, 17.559], [7.284, 4.328, 22.998], [5.566, 0.377, 16.374], [9.032, 5.477, 23.427], [1.156, 2.226, 15.395], [0.284, 4.326, 23.004], [3.938, 4.659, 17.531], [5.532, 3.037, 23.37], [9.032, 4.389, 19.478], [0.284, 0.543, 21.61], [0.285, 5.792, 21.611], [2.032, 3.037, 23.375], [9.035, 6.911, 21.898], [3.774, 8.322, 21.415], [0.296, 1.452, 17.913], [3.782, 5.796, 21.61], [5.524, 4.557, 19.488], [10.08, 3.815, 17.306], [7.389, 7.108, 17.764], [5.967, 3.628, 14.308], [5.652, 5.975, 15.818], [0.373, 6.416, 14.552], [-0.36, 2.422, 16.152], [6.911, 10.155, 18.665], [1.771, 9.449, 18.999], [3.794, 7.219, 17.73], [7.358, 5.478, 14.537], [6.977, 1.849, 15.527], [5.31, 1.206, 13.887], [5.49, 0.824, 18.193], [9.08, 5.971, 15.738], [6.852, 5.031, 10.956], [3.821, 6.296, 13.24], [3.901, 5.055, 14.94], [7.034, 1.995, 17.757], [1.213, 8.394, 14.675], [2.543, 8.465, 12.399], [1.628, 2.226, 13.449]]}, "notes_on_the_results": {"known_limit": "Where our DFT code holds a lanthanide's 4f shell in the core, it uses pslibrary's PAW files with an added f projector. That projector was set by agreement with VASP, so a repeat in VASP isn't wholly independent. "}, "run_times": ["melt and quench of 2 cells with the learned potential PET-MAD, 64 runs (164 atoms): 2,226 to 5,604 s each on 4 vCPUs (AMD EPYC, Intel Xeon).", "r²SCAN relaxation in our DFT code, 128 runs (164 atoms): 126 to 999 s each on 16 vCPUs (AMD EPYC, Intel Xeon).", "HSE06 single point in our DFT code, 4 runs (164 atoms): 630 to 1,630 s each on 16 vCPUs (AMD EPYC, Intel Xeon)."]}